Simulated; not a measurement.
{"formula": "RbZn(SO4)Cl", "space_group": "P2_1/c", "property": "spin–orbit splittings at the band edges", "method": {"name": "r²SCAN with spin–orbit coupling", "program": "dft", "known_error": "In our tests on 11 semiconductors with no atom heavier than tellurium, r²SCAN's split-off energies were typically 5% under the measured ones (in Carrier and Wei, arXiv:cond-mat/0403409), while its gaps are usually too narrow, and its spin splittings have had only one test against measurement (Sakano et al., arXiv:1205.3005)."}, "notes": ["The bands, and so the gap, were made self-consistent with spin–orbit coupling, with no atom moved.", "The crystal has an inversion, which with time reversal keeps every level twofold, so no band's spins are split.", "Coordinates of k are in the reciprocal axes of the conventional cell.", "The remaining notes are on the crystal's structure and ground state.", "The gap in r²SCAN is typically 20 to 30% too narrow, by our tests."], "values": {"r²SCAN_gap_without_the_coupling_eV": 5.44, "r²SCAN_gap_with_the_coupling_eV": 5.44, "valence_top_at": "near k = (0.46, 0, 0.12)", "conduction_bottom_at": "Γ", "valence_spin_splitting_meV": 0, "valence_spin_splitting_coefficient_α_eV_Å": 0, "conduction_spin_splitting_meV": 0, "conduction_spin_splitting_coefficient_α_eV_Å": 0}, "structure": {"cell": {"a": 7.265, "b": 9.65, "c": 8.388, "beta": 95.95}, "sites": [["Rb", "4e", 0.138, 0.0783, 0.3033], ["Zn", "4e", 0.4058, 0.696, 0.457], ["S", "4e", 0.3974, 0.0712, 0.7347], ["Cl", "4e", 0.1252, 0.6835, 0.5289], ["O", "4e", 0.2147, 0.0575, 0.6496], ["O", "4e", 0.3888, 0.1683, 0.8729], ["O", "4e", 0.4757, 0.5641, 0.2955], ["O", "4e", 0.465, 0.6234, 0.8712]], "relaxed_in": "r²SCAN", "starting_structure": "a measured one from the Crystallography Open Database"}, "ground_state": {"method": "r²SCAN", "program": "dft", "energy_above_hull_meV_per_atom": 0, "magnetic_order": "none"}, "notes_on_the_results": {"notes": ["Without the coupling, neither edge is a threefold level that lies clear of the other bands, so no split-off energy is given."]}, "run_times": {"this_property": ["r²SCAN+SOC single point with band energies (32 atoms, 16 k-points, with a search for the band edges over many further k-points): 41 s on 16 vCPUs (AMD EPYC)."]}}